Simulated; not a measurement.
{"material": "amorphous Si₈₀La₂₀ oxynitride with 53% N", "family": "silicate glasses and oxynitrides", "design": {"base": "Si", "second": "La", "second_percent": 20, "third": null, "third_percent": 0, "fourth": null, "fourth_percent": 0, "nitrogen": 53}, "nominal_atomic_percent": {"La": 7.99, "N": 31.82, "O": 28.21, "Si": 31.97}, "method": "One cell of this glass, which learned potentials quenched from the melt and DFT then relaxed. One cell's values scatter about the glass's. Springs kept the hot anions from pairing. So fast a quench leaves more disorder than a real glass has, and the composition may really crystallise or unmix. VASP then calculated the cells in r²SCAN+rVV10 at one k-point, without spin. A cell counts as relaxed if no force is over 0.15 eV/Å. A learned potential proposes how the ions follow a strain or a field, and directions in which it slides are pinned. That can leave one cell's modulus a fifth too high. The moduli are Voigt's averages, an upper bound. Neighbours are counted within 1.32 times the cation's usual distance to its three nearest anions, and their means are over the cations. The mean bond length averages each kind of bond's median. The formation energy is from the elements' crystals and molecules, whose runs had their own cutoff and k-meshes, with no correction. The electrons' responses are plain r²SCAN's. The spectrum is of independent electrons on a finer mesh, with the empty bands raised by HSE06's shift. Tauc's line is fitted where α is 30,000 to 200,000 per cm, and no gap is given where it ends well below the cells' lowest transitions. The index is at 633 nm, from ε∞ in a finite field, with that spectrum's dispersion.", "check_against_measurements": {"summary": "Against measurements on dense films and bulk glasses of oxides and oxynitrides, this method's mean error, and its root-mean-square error in a change, were: density 1% low and 5% (45 cases); Young's modulus 18% low and 21% (29 cases); index 1% high and 3% (34 cases); dielectric constant κ 3% low and 37% (76 cases); Tauc gap 13% low and 23% (31 cases, and 1 with no value). Over amorphous materials of all sorts, they were 1% high and 2% for 50 bond lengths, and 1% high and 13% for 53 coordination numbers. No formation energy or thermal conductivity was compared.", "properties": {"density": {"bar": "met", "least_change_taken_as_resolved": "12%"}, "Young's modulus": {"bar": "missed, with an error in a change of 21% (23% among films), against a bar of 11% and 64% for predicting no change", "least_change_taken_as_resolved": "26%"}, "refractive index": {"bar": "missed, with an error in a change of 4.1% among films, against a bar of 3.5% and 19% for predicting no change", "least_change_taken_as_resolved": "7%"}, "dielectric constant κ": {"bar": "missed, with an error in a change of 37% (45% among films), against a bar of 15% and 90% for predicting no change", "least_change_taken_as_resolved": "45%"}, "Tauc gap": {"bar": "missed, with an error in a change of 23%, against a bar of 9% and 39% for predicting no change", "least_change_taken_as_resolved": "26%"}, "mean bond length": {"bar": "missed, with an error in a change of 2.7% among films, against a bar of 2% and 22% for predicting no change", "least_change_taken_as_resolved": "4%"}, "mean coordination number": {"bar": "missed, with an error in a change of 13% (15% among films), against a bar of 10% and 69% for predicting no change", "least_change_taken_as_resolved": "17%"}}}, "atoms_in_the_cell": {"La": 8, "N": 32, "O": 28, "Si": 32}, "density_g_per_cm3": 3.761, "youngs_modulus_gpa": 144.747, "mean_coordination": 4.5, "mean_bond_length_angstrom": 1.949, "formation_energy_ev_per_atom": -2.11, "static_dielectric_constant": 10.864, "refractive_index": 1.919, "tauc_gap_ev": 4.399, "bulk_modulus_gpa": 98.355, "shear_modulus_gpa": 57.681, "electronic_dielectric_constant": 3.587, "hse06_gap_between_levels_at_gamma_ev": 4.237, "failures": [], "structure_from_the_learned_potential": {"cubic_cell_side_angstrom": 10.862, "positions_angstrom": {"La": [[1.677, 0.636, 7.624], [6.726, 8.65, 1.758], [5.051, 1.208, 9.368], [0.773, 6.123, 0.273], [4.813, 5.959, 9.811], [4.913, 1.294, 2.208], [3.214, 9.236, 4.694], [8.198, 0.583, 7.266]], "N": [[6.218, 5.204, 4.338], [4.797, 3.51, 0.153], [6.931, 7.792, 10.044], [0.974, 9.733, 3.457], [9.272, 8.747, 2.33], [2.626, 10.771, 9.959], [0.978, 5.624, 8.843], [10.12, 4.172, 0.045], [6.799, 1.784, 0.381], [4.161, 3.19, 5.274], [9.207, 9.252, 7.57], [0.731, 1.666, 0.37], [4.728, 0.5, 4.652], [7.542, 4.971, 6.981], [2.162, 4.152, 6.853], [7.59, 7.445, 5.712], [2.079, 0.785, 5.214], [2.62, 0.516, 2.069], [2.961, 8.752, 1.301], [9.039, 5.414, 4.699], [10.166, 4.22, 7.106], [7.37, 4.266, 1.541], [4.88, 4.367, 7.888], [6.922, 10.047, 5.883], [4.472, 8.84, 9.588], [5.577, 8.191, 7.511], [3.71, 1.75, 7.258], [9.749, 8.315, 10.271], [0.673, 2.674, 8.822], [4.702, 4.254, 2.665], [0.616, 4.772, 4.635], [0.491, 9.895, 0.827]], "O": [[6.483, 10.511, 3.029], [10.058, 0.455, 4.582], [8.84, 1.549, 2.27], [3.127, 9.478, 7.036], [0.847, 8.319, 8.356], [0.621, 1.82, 3.103], [6.76, 2.342, 7.887], [8.509, 10.442, 0.524], [3.128, 7.086, 8.251], [5.185, 8.255, 4.762], [10.084, 5.116, 2.296], [3.336, 5.607, 4.735], [10.845, 10.606, 9.233], [9.946, 8.652, 5.051], [1.598, 6.763, 6.253], [8.888, 5.997, 9.091], [9.482, 2.832, 4.737], [9.801, 6.781, 6.909], [6.883, 4.27, 9.643], [9.214, 1.788, 10.267], [6.67, 10.416, 8.841], [4.983, 10.513, 0.552], [2.468, 3.218, 1.766], [8.669, 6.382, 0.697], [0.32, 7.159, 3.369], [7.522, 1.345, 4.615], [3.042, 5.479, 0.582], [5.937, 6.543, 1.824]], "Si": [[6.156, 8.884, 9.028], [6.214, 5.143, 2.557], [8.468, 7.148, 10.133], [1.948, 5.292, 5.565], [0.827, 4.123, 8.001], [8.979, 4.811, 1.105], [9.748, 9.365, 0.847], [3.684, 1.516, 5.49], [3.769, 3.474, 6.983], [10.412, 5.775, 3.727], [9.1, 5.476, 7.594], [1.832, 9.851, 1.909], [6.39, 0.099, 4.599], [8.995, 1.544, 3.897], [6.53, 3.949, 7.989], [6.266, 8.482, 5.947], [6.516, 3.437, 0.222], [10.444, 8.649, 3.522], [3.952, 8.491, 7.991], [10.615, 2.698, 10.262], [9.083, 8.117, 6.303], [1.039, 0.134, 10.525], [3.7, 4.16, 1.27], [8.353, 1.211, 0.68], [10.31, 9.062, 8.809], [0.812, 0.532, 4.109], [1.51, 6.897, 7.891], [4.558, 4.55, 4.353], [10.045, 4.162, 5.411], [3.647, 9.668, 0.022], [1.601, 1.842, 1.796], [7.481, 5.744, 5.383]]}}, "structure_relaxed_by_dft": {"cubic_cell_side_angstrom": 10.866, "positions_angstrom": {"La": [[1.664, 0.616, 7.621], [6.758, 8.666, 1.743], [5.037, 1.222, 9.366], [0.759, 6.158, 0.283], [4.818, 5.962, 9.816], [4.891, 1.31, 2.202], [3.216, 9.225, 4.687], [8.197, 0.577, 7.276]], "N": [[6.23, 5.207, 4.344], [4.798, 3.514, 0.166], [6.933, 7.796, 10.048], [0.973, 9.748, 3.46], [9.295, 8.739, 2.335], [2.626, 10.776, 9.94], [0.978, 5.609, 8.856], [10.113, 4.176, 0.03], [6.792, 1.783, 0.388], [4.17, 3.189, 5.274], [9.218, 9.26, 7.574], [0.768, 1.7, 0.362], [4.726, 0.499, 4.642], [7.549, 4.971, 6.983], [2.162, 4.147, 6.857], [7.6, 7.45, 5.715], [2.084, 0.783, 5.213], [2.618, 0.516, 2.06], [2.926, 8.747, 1.272], [9.056, 5.423, 4.696], [10.173, 4.224, 7.102], [7.377, 4.268, 1.546], [4.883, 4.358, 7.897], [6.925, 10.05, 5.879], [4.468, 8.838, 9.589], [5.577, 8.193, 7.511], [3.706, 1.743, 7.258], [9.752, 8.327, 10.28], [0.65, 2.651, 8.807], [4.702, 4.287, 2.668], [0.627, 4.769, 4.629], [0.483, 9.938, 0.829]], "O": [[6.479, 10.508, 3.024], [10.058, 0.458, 4.593], [8.851, 1.546, 2.27], [3.119, 9.458, 7.028], [0.85, 8.317, 8.378], [0.625, 1.83, 3.113], [6.774, 2.341, 7.881], [8.498, 10.434, 0.542], [3.126, 7.075, 8.262], [5.182, 8.257, 4.766], [10.103, 5.144, 2.28], [3.344, 5.608, 4.751], [10.846, 10.624, 9.233], [9.959, 8.664, 5.061], [1.595, 6.759, 6.264], [8.888, 6.001, 9.092], [9.476, 2.834, 4.744], [9.812, 6.787, 6.918], [6.883, 4.262, 9.647], [9.227, 1.766, 10.293], [6.66, 10.425, 8.844], [4.968, 10.509, 0.564], [2.49, 3.221, 1.811], [8.676, 6.389, 0.693], [0.347, 7.165, 3.386], [7.517, 1.347, 4.609], [3.037, 5.49, 0.582], [5.948, 6.559, 1.821]], "Si": [[6.153, 8.885, 9.032], [6.221, 5.158, 2.561], [8.473, 7.155, 10.133], [1.951, 5.287, 5.572], [0.826, 4.112, 8.004], [8.985, 4.815, 1.1], [9.758, 9.375, 0.855], [3.687, 1.512, 5.491], [3.77, 3.473, 6.985], [10.432, 5.777, 3.725], [9.108, 5.478, 7.594], [1.825, 9.857, 1.907], [6.386, 0.099, 4.599], [8.993, 1.545, 3.901], [6.537, 3.95, 7.985], [6.273, 8.484, 5.948], [6.519, 3.438, 0.229], [10.461, 8.653, 3.533], [3.953, 8.482, 7.994], [10.614, 2.698, 10.267], [9.092, 8.122, 6.311], [1.046, 0.158, 10.523], [3.7, 4.172, 1.28], [8.342, 1.202, 0.691], [10.317, 9.072, 8.818], [0.812, 0.538, 4.118], [1.504, 6.888, 7.905], [4.568, 4.555, 4.36], [10.056, 4.165, 5.406], [3.635, 9.668, 0.011], [1.607, 1.853, 1.806], [7.497, 5.748, 5.385]]}}, "run_times": ["melt and quench on the learned potential PET-MAD-S 1.6 (with VASP's single points, to correct its pressure), 6 runs (100 to 103 atoms): 5,993 to 6,325 s each on 4 vCPUs (AMD EPYC).", "r²SCAN+rVV10 relaxation in VASP, 6 runs (100 to 103 atoms): 364 to 2,814 s each on 16 vCPUs (AMD EPYC).", "r²SCAN response to a field in VASP, 4 runs (100 to 103 atoms): 967 to 2,164 s each on 16 vCPUs (AMD EPYC, Intel Xeon).", "r²SCAN+rVV10 force constants in VASP, 4 runs (100 to 103 atoms): 738 to 832 s each on 16 vCPUs (AMD EPYC).", "r²SCAN+rVV10 elastic constants in VASP, 6 runs (100 to 103 atoms): 873 to 1,405 s each on 16 vCPUs (AMD EPYC).", "HSE06 levels in VASP, 4 runs (100 to 103 atoms): 152 to 293 s each on 16 vCPUs (AMD EPYC).", "r²SCAN optical spectrum in VASP, 4 runs (100 to 103 atoms): 638 to 772 s each on 16 vCPUs (AMD EPYC)."]}